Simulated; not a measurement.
{"material": "amorphous SiO₂/largely crystalline HfO₂ with an oxide layer of 75% Pb and 25% Sr", "family": "dipole layers between amorphous silica and largely crystalline hafnia", "design": {"dopant": "Pb", "codopant": "Sr", "share": 25}, "added_cations_1e14_per_cm2": {"Pb": 5.44, "Sr": 1.81}, "method": "Learned potentials made this structure. NEP89 quenched the two films, and PET-MAD relaxed them, and then, with every mass set to 25 u, melted the middle of the stack at 5000 K, held it at 3200 K for 4.5 ps, cooled it to 1400 K in 9 ps and then to 100 K, and relaxed it. r²SCAN at 500 eV (PAW, Γ point, dipole correction) then relaxed it for up to 12 steps, towards 0.12 eV/Å. Atoms tagged 0 stayed where the potentials put them, and those tagged 2 moved as one body. The undoped stacks' and crystalline oxides' values were calculated beforehand in the DFT code, with the same PAW files. A threshold shift is the vacuum step of a blank, which is the same stack with a layer of HfO₂, less this stack's.", "check_against_measurements": "This method missed its check: for six elements, differences between mean shifts were 0.32 V off, where 0.25 was allowed and predicting no change gives 0.44. That supports a large change's direction, and not its size. The other quantities are unchecked. No measured shift was compared for Pb. Measured with Sr alone, in other stacks: the most negative of five caps of unknown dose (Kirsch et al., Applied Physics Letters, 2008), whose shifts were 0.25 to 0.6 V in size (Sivasubramani et al., VLSI Symposium 2007).", "limits": "There is no silicon channel, gate metal or fixed charge, and the layer was put at the interface by hand. The potentials have no explicit long-range electrostatics. PET-MAD's energies favour large dipoles more than r²SCAN's do, so it probably exaggerates differences between layers. The slab's free faces can set its gap. The melt's height is fixed by an assumed volume for each oxide, which the added thickness mostly repeats.", "note": "This is one small glass. Its step scatters from glass to glass by 0.6 to 1.2 V, depending on the layer, so only the mean of many is a prediction. A state's shares are as the DFT code divides it among the atoms, and another division would give other shares.", "zero_of_the_shifts": "The blank only adds HfO₂ to HfO₂, which should shift nothing, yet its vacuum step lies 0.26 ± 0.05 V from that of the stack with no layer, for an unknown cause. So the zero of these shifts is unsure by about that much, and those from the blank were mostly more negative than the measured ones.", "threshold_shift_of_all_cells_V": {"mean": -1.01, "standard_error": 0.082, "cells": 128, "mean_from_the_stack_with_no_layer": -0.745}, "r2SCAN": {"vacuum_step_hafnia_less_silica_eV": 0.62, "slab_gap_eV": 3.164, "highest_filled_state_shares": {"Si": 0.0, "O": 0.72, "Hf": 0.04, "Pb": 0.24, "Sr": 0.0}, "lowest_empty_state_shares": {"Si": 0.28, "O": 0.66, "Hf": 0.01, "Pb": 0.02, "Sr": 0.03}, "threshold_shift_V": -2.025, "largest_force_left_eV_per_angstrom": 0.106, "dopants": {"Pb": {"effective_coordination_number": 3.56, "oxygen_bond_angstrom": 2.361, "share_of_its_oxygens_on_Si": 0.48, "share_of_its_oxygens_on_Hf": 0.57}, "Sr": {"effective_coordination_number": 5.08, "oxygen_bond_angstrom": 2.474, "share_of_its_oxygens_on_Si": 0.9, "share_of_its_oxygens_on_Hf": 0.4}}, "Si_O_Si_bridges": 42, "oxygens_on_one_Si": 12, "O_O_bonds": 0}, "structure_from_the_learned_potentials": {"cell_angstrom": [10.5, 10.5, 29.0], "elements": "Si O Si O O Si Si O Si O O O O Si O Si O O O O Si O Si O O Si Si Si O O O O Si O O Si O O O Si O O O Si O Si O O O O O O O Si Si O O O O O O O Si Si Si O Si O O Si O O O Hf O O O Hf Hf O Hf O O O O O O O O O O Hf O O O Hf O O O Hf O O O O O Hf O O O Hf O Hf O Hf Hf O Hf O O O O O Hf Hf O Hf Hf O O O Hf O Hf Hf O O Hf O O O Hf O Hf Hf Pb O O O Sr O Pb O Pb O Pb O O Sr Pb Pb", "tags": "0000110001101111111110100001111010101101010011010100110011100000000011001221112122121221222111111121221122212212212212111222111122122112212221111111111111111111", "positions_angstrom": [[4.75, 7.036, 8.479], [2.42, 5.132, 5.733], [0.911, 1.338, 5.998], [9.968, 1.146, 5.229], [7.388, 8.964, 14.145], [7.295, 5.561, 9.172], [4.015, 5.354, 6.111], [6.361, 6.863, 8.689], [9.177, 10.267, 5.662], [10.239, 8.337, 9.64], [7.184, 2.337, 17.829], [8.077, 5.046, 7.832], [1.387, 3.928, 12.527], [4.059, 8.935, 12.589], [6.563, 4.3, 9.914], [9.678, 8.637, 11.154], [1.296, 6.26, 8.902], [9.989, 7.26, 11.963], [4.423, 0.194, 9.049], [2.169, 8.936, 9.01], [1.609, 4.731, 9.279], [4.184, 5.686, 7.72], [3.625, 9.278, 9.667], [8.884, 2.545, 7.944], [4.571, 6.675, 5.323], [6.017, 2.934, 6.086], [1.333, 4.062, 6.327], [7.154, 8.332, 12.681], [10.336, 9.956, 11.856], [7.154, 2.748, 12.16], [3.422, 9.611, 11.222], [9.097, 10.41, 7.302], [0.075, 3.785, 11.669], [2.568, 8.235, 5.342], [1.64, 1.189, 11.499], [8.727, 3.839, 6.97], [8.078, 8.891, 11.416], [5.645, 8.696, 12.243], [7.56, 3.459, 5.881], [8.773, 6.178, 11.797], [10.188, 4.301, 6.333], [6.69, 1.567, 9.767], [1.618, 2.688, 5.492], [0.97, 7.788, 8.695], [0.326, 4.052, 10.049], [0.063, 0.931, 11.222], [4.386, 8.223, 7.419], [9.871, 2.285, 11.796], [6.209, 0.022, 7.338], [9.971, 0.786, 9.712], [0.701, 8.116, 7.16], [10.209, 9.089, 5.142], [2.919, 4.493, 10.12], [6.16, 2.189, 16.565], [6.171, 10.5, 5.708], [0.667, 1.459, 7.598], [8.365, 6.147, 10.227], [4.763, 2.702, 11.128], [4.258, 7.754, 9.817], [5.818, 1.536, 5.246], [7.659, 10.104, 5.132], [1.819, 3.884, 7.848], [4.148, 8.184, 5.796], [5.887, 1.155, 8.447], [1.2, 8.951, 5.856], [4.926, 4.071, 5.693], [9.696, 1.158, 8.188], [5.078, 9.391, 5.206], [9.362, 4.745, 12.22], [6.341, 2.897, 10.8], [1.77, 10.483, 5.868], [5.759, 2.565, 7.656], [0.161, 9.596, 18.98], [4.3, 2.514, 23.444], [0.3, 9.518, 21.856], [1.469, 4.534, 20.219], [9.631, 9.0, 16.325], [2.276, 9.466, 19.423], [6.966, 7.764, 22.341], [0.553, 1.784, 14.475], [4.303, 6.013, 23.443], [3.157, 0.765, 23.866], [1.844, 0.845, 20.181], [5.599, 7.762, 23.813], [3.474, 2.46, 13.848], [0.302, 6.016, 21.855], [5.551, 9.516, 21.857], [4.132, 10.005, 18.898], [0.347, 4.264, 23.81], [8.076, 2.514, 22.052], [8.079, 6.014, 22.05], [5.96, 5.868, 19.678], [4.485, 7.261, 19.034], [5.989, 8.393, 16.783], [0.377, 1.62, 17.491], [10.237, 5.605, 19.857], [3.419, 5.675, 17.047], [1.758, 10.189, 15.079], [8.407, 4.264, 23.863], [2.851, 5.942, 18.941], [5.548, 2.515, 21.857], [3.159, 7.765, 23.865], [7.01, 4.187, 20.266], [6.803, 7.813, 20.178], [0.297, 2.513, 21.853], [9.552, 2.513, 23.44], [3.156, 4.265, 23.868], [6.59, 3.025, 15.238], [5.598, 4.263, 23.813], [9.555, 9.513, 23.444], [7.126, 0.656, 20.261], [9.551, 6.013, 23.441], [0.35, 0.765, 23.812], [0.077, 0.482, 15.948], [1.715, 4.264, 22.34], [2.829, 9.515, 22.053], [0.041, 7.992, 17.819], [5.551, 6.014, 21.856], [6.097, 0.604, 16.099], [4.274, 4.745, 19.648], [9.564, 3.768, 19.383], [8.409, 0.766, 23.868], [4.302, 9.514, 23.442], [6.965, 0.764, 22.342], [2.374, 3.065, 18.406], [8.816, 9.764, 19.89], [5.743, 8.868, 18.735], [4.704, 2.72, 17.047], [2.826, 2.515, 22.055], [2.829, 6.013, 22.053], [0.73, 2.387, 19.333], [5.599, 0.766, 23.815], [1.715, 0.764, 22.338], [2.182, 1.088, 13.558], [1.956, 7.623, 20.184], [8.077, 9.515, 22.06], [1.717, 7.764, 22.339], [9.405, 7.442, 19.45], [8.408, 7.761, 23.867], [0.349, 7.766, 23.811], [6.964, 4.264, 22.339], [6.719, 5.733, 17.91], [7.557, 9.665, 16.058], [7.922, 2.459, 19.622], [3.317, 8.647, 15.544], [7.74, 9.625, 18.219], [3.904, 10.246, 13.57], [9.508, 1.168, 19.805], [2.956, 2.092, 9.686], [3.377, 7.696, 13.302], [3.538, 4.499, 12.387], [0.749, 6.046, 18.178], [5.599, 6.018, 16.151], [8.67, 0.786, 15.367], [8.655, 2.924, 14.241], [7.51, 6.703, 12.695], [1.961, 8.542, 17.611], [5.64, 1.421, 13.554], [4.288, 2.396, 19.395], [2.699, 3.581, 16.284]]}, "structure_after_r2SCAN": {"cell_angstrom": [10.5, 10.5, 29.0], "elements": "Si O Si O O Si Si O Si O O O O Si O Si O O O O Si O Si O O Si Si Si O O O O Si O O Si O O O Si O O O Si O Si O O O O O O O Si Si O O O O O O O Si Si Si O Si O O Si O O O Hf O O O Hf Hf O Hf O O O O O O O O O O Hf O O O Hf O O O Hf O O O O O Hf O O O Hf O Hf O Hf Hf O Hf O O O O O Hf Hf O Hf Hf O O O Hf O Hf Hf O O Hf O O O Hf O Hf Hf Pb O O O Sr O Pb O Pb O Pb O O Sr Pb Pb", "tags": "0000110001101111111110100001111010101101010011010100110011100000000011001221112122121221222111111121221122212212212212111222111122122112212221111111111111111111", "positions_angstrom": [[4.75, 7.036, 8.479], [2.42, 5.132, 5.733], [0.911, 1.338, 5.998], [9.968, 1.146, 5.229], [7.25, 9.045, 13.955], [7.306, 5.575, 9.161], [4.015, 5.354, 6.111], [6.361, 6.863, 8.689], [9.177, 10.267, 5.662], [10.271, 8.356, 9.654], [7.022, 2.467, 17.527], [8.077, 5.046, 7.832], [1.314, 4.089, 12.491], [3.983, 8.911, 12.473], [6.585, 4.318, 9.901], [9.641, 8.692, 11.133], [1.326, 6.27, 8.884], [9.918, 7.331, 11.98], [4.429, 0.212, 9.013], [2.172, 8.951, 8.931], [1.609, 4.738, 9.277], [4.184, 5.686, 7.72], [3.613, 9.293, 9.605], [8.884, 2.545, 7.944], [4.571, 6.675, 5.323], [6.017, 2.934, 6.086], [1.333, 4.062, 6.327], [7.058, 8.38, 12.514], [10.252, 10.01, 11.871], [7.187, 2.758, 12.116], [3.349, 9.662, 11.136], [9.097, 10.41, 7.302], [0.018, 3.852, 11.635], [2.568, 8.235, 5.342], [1.584, 1.212, 11.473], [8.727, 3.839, 6.97], [8.026, 8.925, 11.276], [5.562, 8.733, 12.041], [7.56, 3.459, 5.881], [8.725, 6.237, 11.752], [10.188, 4.301, 6.333], [6.729, 1.565, 9.74], [1.618, 2.688, 5.492], [0.97, 7.788, 8.695], [0.299, 4.1, 10.013], [0.006, 0.983, 11.228], [4.386, 8.223, 7.419], [9.824, 2.361, 11.719], [6.209, 0.022, 7.338], [9.938, 0.78, 9.708], [0.701, 8.116, 7.16], [10.209, 9.089, 5.142], [2.917, 4.499, 10.119], [5.965, 2.321, 16.299], [6.171, 10.5, 5.708], [0.667, 1.459, 7.598], [8.396, 6.197, 10.164], [4.802, 2.684, 11.077], [4.229, 7.761, 9.797], [5.818, 1.536, 5.246], [7.659, 10.104, 5.132], [1.819, 3.884, 7.848], [4.148, 8.184, 5.796], [5.887, 1.155, 8.447], [1.2, 8.951, 5.856], [4.926, 4.071, 5.693], [9.696, 1.158, 8.188], [5.078, 9.391, 5.206], [9.292, 4.802, 12.169], [6.371, 2.905, 10.765], [1.77, 10.483, 5.868], [5.759, 2.565, 7.656], [0.069, 9.756, 18.549], [4.098, 2.602, 23.104], [0.098, 9.605, 21.516], [1.262, 4.602, 19.859], [9.504, 9.11, 16.013], [2.119, 9.582, 19.17], [6.764, 7.852, 22.002], [0.431, 1.75, 14.21], [4.101, 6.1, 23.103], [2.955, 0.852, 23.526], [1.633, 0.946, 19.868], [5.397, 7.85, 23.474], [3.408, 2.449, 13.721], [0.1, 6.104, 21.516], [5.349, 9.604, 21.518], [3.937, 10.173, 18.607], [0.145, 4.352, 23.471], [7.874, 2.602, 21.713], [7.877, 6.102, 21.711], [5.743, 5.982, 19.35], [4.317, 7.476, 18.758], [5.805, 8.56, 16.578], [-0.015, 1.87, 17.209], [10.063, 5.691, 19.533], [3.287, 5.868, 16.677], [1.744, 10.342, 15.197], [8.205, 4.352, 23.524], [2.665, 6.229, 18.548], [5.346, 2.603, 21.517], [2.957, 7.853, 23.525], [6.764, 4.274, 19.926], [6.65, 7.9, 19.863], [0.095, 2.601, 21.513], [9.35, 2.601, 23.1], [2.954, 4.352, 23.529], [6.394, 3.144, 14.962], [5.396, 4.351, 23.473], [9.353, 9.601, 23.104], [6.914, 0.689, 19.898], [9.349, 6.101, 23.101], [0.148, 0.853, 23.473], [-0.097, 0.601, 15.763], [1.513, 4.352, 22.0], [2.627, 9.603, 21.714], [-0.098, 8.078, 17.502], [5.349, 6.101, 21.516], [5.921, 0.728, 15.866], [4.026, 4.938, 19.224], [9.329, 3.879, 19.108], [8.207, 0.854, 23.528], [4.1, 9.602, 23.103], [6.763, 0.852, 22.002], [2.161, 3.026, 18.042], [8.729, 9.859, 19.606], [5.604, 9.087, 18.542], [4.527, 2.883, 16.77], [2.624, 2.603, 21.715], [2.627, 6.101, 21.714], [0.513, 2.521, 19.052], [5.397, 0.854, 23.475], [1.513, 0.851, 21.999], [2.149, 1.036, 13.531], [1.719, 7.729, 19.902], [7.875, 9.602, 21.72], [1.515, 7.852, 22.0], [9.297, 7.6, 19.145], [8.206, 7.849, 23.528], [0.147, 7.853, 23.472], [6.762, 4.352, 22.0], [6.563, 5.847, 17.603], [7.404, 9.789, 15.85], [7.714, 2.547, 19.335], [3.279, 8.665, 15.502], [7.657, 9.714, 17.93], [3.829, 10.188, 13.489], [9.324, 1.26, 19.556], [2.955, 2.088, 9.741], [3.317, 7.632, 13.109], [3.47, 4.569, 12.431], [0.55, 6.117, 17.832], [5.495, 6.132, 15.828], [8.484, 0.897, 15.114], [8.512, 3.075, 14.209], [7.414, 6.755, 12.571], [1.904, 8.388, 17.442], [5.594, 1.377, 13.374], [4.072, 2.542, 19.086], [2.523, 3.736, 16.002]]}, "run_times": ["melt and quench of 2 cells with the learned potential PET-MAD, 64 runs (160 atoms): 2,044 to 4,398 s each on 4 vCPUs (AMD EPYC, Intel Xeon).", "r²SCAN relaxation, 128 runs (160 atoms): 132 to 1,260 s each on 16 vCPUs (AMD EPYC, Intel Xeon).", "HSE06 single point, 4 runs (160 atoms): 402 to 963 s each on 16 vCPUs (AMD EPYC, Intel Xeon)."]}